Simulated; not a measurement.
{"material": "amorphous Zn₅₂Sn₃₇W₁₁ oxide", "family": "amorphous oxide semiconductors", "design": {"base": "Zn", "second": "W", "second_percent": 11, "third": "Sn", "third_percent": 37, "fourth": null, "fourth_percent": 0}, "nominal_atomic_percent": {"O": 61.39, "Sn": 14.29, "W": 4.25, "Zn": 20.08}, "method": "One cell of this glass, which learned potentials quenched from the melt and DFT then relaxed. One cell's values scatter about the glass's. Springs kept the hot anions from pairing. So fast a quench leaves more disorder than a real glass has, and the composition may really crystallise or unmix. VASP then calculated the cells in r²SCAN+rVV10 at one k-point, without spin. A cell counts as relaxed if no force is over 0.15 eV/Å. A learned potential proposes how the ions follow a strain or a field, and directions in which it slides are pinned. That can leave one cell's modulus a fifth too high. The moduli are Voigt's averages, an upper bound. Neighbours are counted within 1.32 times the cation's usual distance to its three nearest anions, and their means are over the cations. The mean bond length averages each kind of bond's median. The formation energy is from the elements' crystals and molecules, whose runs had their own cutoff and k-meshes, with no correction. The electrons' responses are plain r²SCAN's. ε∞ is from our DFT code, by perturbation theory on a 3×3×3 mesh, with the cells as VASP had relaxed them. The ions' part of κ is VASP's, with Born charges from a finite field at one k-point. The spectrum is VASP's, of independent electrons on a 3×3×3 mesh, with the empty bands raised by HSE06's shift. Tauc's line is fitted where α is 30,000 to 200,000 per cm, and no gap is given where it ends well below the cells' lowest transitions. The index is at 633 nm, from our DFT code's ε∞, with that spectrum's dispersion.", "check_against_measurements": {"summary": "Against measurements on dense films and bulk glasses of oxides and oxynitrides, this method's mean error, and its root-mean-square error in a change, were: density 1% low and 5% (45 cases); Young's modulus 18% low and 21% (29 cases); index 1% high and 3% (34 cases); dielectric constant κ 3% low and 37% (76 cases); Tauc gap 13% low and 23% (31 cases, and 1 with no value). Over amorphous materials of all sorts, they were 1% high and 2% for 50 bond lengths, and 1% high and 13% for 53 coordination numbers. No formation energy or thermal conductivity was compared. Those cases had ε∞ from VASP's finite field at one k-point, so the index and κ with our DFT code's ε∞ haven't been compared with measurements.", "properties": {"density": {"bar": "met", "least_change_taken_as_resolved": "12%"}, "Young's modulus": {"bar": "missed, with an error in a change of 21% (23% among films), against a bar of 11% and 64% for predicting no change", "least_change_taken_as_resolved": "26%"}, "refractive index": {"bar": "missed, with an error in a change of 4.1% among films, against a bar of 3.5% and 19% for predicting no change", "least_change_taken_as_resolved": "7%"}, "dielectric constant κ": {"bar": "missed, with an error in a change of 37% (45% among films), against a bar of 15% and 90% for predicting no change", "least_change_taken_as_resolved": "57%"}, "mean bond length": {"bar": "missed, with an error in a change of 2.7% among films, against a bar of 2% and 22% for predicting no change", "least_change_taken_as_resolved": "4%"}, "mean coordination number": {"bar": "missed, with an error in a change of 13% (15% among films), against a bar of 10% and 69% for predicting no change", "least_change_taken_as_resolved": "17%"}}}, "atoms_in_the_cell": {"O": 62, "Sn": 15, "W": 4, "Zn": 20}, "density_g_per_cm3": 6.105, "youngs_modulus_gpa": 88.052, "mean_coordination": 4.974, "mean_bond_length_angstrom": 1.999, "formation_energy_ev_per_atom": -1.755, "static_dielectric_constant": 15.831, "refractive_index": 2.059, "tauc_gap_ev": 3.093, "bulk_modulus_gpa": 75.612, "shear_modulus_gpa": 33.713, "electronic_dielectric_constant": 4.052, "hse06_gap_between_levels_at_gamma_ev": 2.955, "failures": [], "structure_from_the_learned_potential": {"cubic_cell_side_angstrom": 10.97, "positions_angstrom": {"O": [[10.216, 3.189, 0.839], [3.555, 4.789, 8.625], [1.5, 2.376, 8.067], [4.904, 8.938, 1.846], [2.73, 1.343, 5.919], [7.18, 10.001, 6.881], [5.241, 2.97, 9.852], [4.701, 8.772, 4.82], [8.469, 1.356, 5.682], [0.265, 5.317, 7.984], [0.525, 1.246, 4.191], [4.019, 4.622, 1.278], [6.691, 10.064, 3.614], [6.601, 2.272, 3.811], [3.058, 9.576, 7.259], [1.826, 4.514, 5.646], [7.6, 7.285, 3.468], [1.452, 7.478, 6.646], [3.114, 1.819, 0.416], [7.93, 9.779, 1.155], [8.978, 0.504, 8.596], [10.069, 10.278, 10.65], [2.699, 6.817, 4.102], [9.55, 9.544, 4.524], [9.445, 8.907, 7.385], [10.48, 8.292, 1.978], [1.18, 3.336, 2.392], [1.413, 10.86, 9.239], [3.803, 0.962, 8.471], [5.65, 0.939, 6.183], [6.193, 5.289, 8.198], [7.789, 9.079, 9.54], [1.074, 5.843, 1.915], [9.043, 0.798, 2.53], [0.852, 0.284, 1.711], [3.493, 7.611, 9.491], [8.129, 1.801, 0.096], [3.868, 0.726, 3.554], [6.981, 3.908, 1.156], [7.516, 4.275, 5.535], [5.82, 1.004, 1.25], [0.585, 10.843, 6.951], [0.263, 8.231, 9.303], [9.394, 6.158, 6.119], [4.153, 6.584, 6.296], [3.445, 3.34, 3.842], [8.362, 6.744, 8.524], [5.332, 5.629, 3.824], [9.038, 3.201, 3.224], [2.031, 8.44, 1.203], [1.675, 9.345, 4.226], [10.228, 3.596, 5.629], [7.272, 2.834, 8.043], [10.33, 5.718, 10.815], [7.325, 7.52, 6.105], [10.904, 6.893, 4.306], [5.753, 8.203, 8.151], [1.681, 4.202, 10.548], [3.89, 10.247, 10.472], [6.364, 6.85, 0.946], [6.343, 0.323, 9.341], [4.664, 3.665, 6.052]], "Sn": [[7.382, 2.109, 1.96], [2.946, 8.313, 5.568], [4.641, 6.476, 8.275], [8.1, 10.877, 10.425], [5.76, 5.274, 1.899], [3.657, 5.101, 4.914], [6.804, 8.474, 2.066], [4.75, 2.069, 4.81], [0.38, 5.836, 6.059], [10.55, 10.153, 8.634], [1.219, 7.642, 2.896], [7.289, 0.94, 7.495], [4.773, 1.102, 10.457], [10.755, 1.922, 2.368], [9.047, 7.638, 4.803]], "W": [[2.226, 0.84, 7.606], [8.675, 3.077, 5.002], [0.419, 4.622, 0.77], [7.734, 8.368, 7.914]], "Zn": [[5.09, 10.695, 2.545], [3.763, 4.123, 10.444], [1.971, 8.192, 8.407], [3.763, 8.453, 0.384], [0.16, 10.407, 5.16], [5.892, 7.232, 4.814], [9.844, 10.056, 1.782], [8.249, 10.941, 4.224], [5.332, 3.544, 7.861], [5.827, 10.098, 5.47], [0.315, 8.419, 0.227], [1.94, 0.26, 0.079], [1.552, 2.762, 4.854], [1.711, 4.25, 8.46], [2.088, 0.093, 3.291], [7.208, 3.147, 10.002], [7.707, 5.529, 7.028], [3.081, 2.978, 1.968], [10.205, 6.512, 9.037], [4.477, 9.605, 8.697]]}}, "structure_relaxed_by_dft": {"cubic_cell_side_angstrom": 10.941, "positions_angstrom": {"O": [[10.251, 3.093, 0.764], [3.543, 4.778, 8.579], [1.499, 2.364, 8.066], [4.881, 8.89, 1.859], [2.732, 1.359, 5.895], [7.187, 10.007, 6.863], [5.241, 2.969, 9.808], [4.678, 8.755, 4.818], [8.455, 1.375, 5.658], [0.202, 5.262, 7.97], [0.508, 1.234, 4.172], [4.004, 4.642, 1.256], [6.682, 10.009, 3.612], [6.593, 2.286, 3.807], [3.047, 9.547, 7.247], [1.827, 4.49, 5.67], [7.591, 7.221, 3.434], [1.461, 7.408, 6.653], [3.106, 1.881, 0.382], [7.873, 9.753, 1.13], [8.989, 0.524, 8.572], [10.061, 10.243, 10.639], [2.691, 6.783, 4.101], [9.516, 9.503, 4.49], [9.444, 8.881, 7.352], [10.433, 8.243, 1.99], [1.137, 3.364, 2.419], [1.427, 10.809, 9.207], [3.804, 0.935, 8.45], [5.641, 0.952, 6.185], [6.189, 5.252, 8.249], [7.794, 9.086, 9.479], [1.081, 5.824, 1.9], [9.024, 0.775, 2.522], [0.902, 0.28, 1.696], [3.503, 7.58, 9.496], [8.102, 1.804, 0.084], [3.865, 0.714, 3.556], [6.965, 3.917, 1.126], [7.478, 4.284, 5.496], [5.795, 1.03, 1.268], [0.588, 10.814, 6.922], [0.266, 8.198, 9.289], [9.338, 6.135, 6.124], [4.173, 6.567, 6.287], [3.431, 3.336, 3.829], [8.328, 6.719, 8.514], [5.308, 5.609, 3.803], [8.985, 3.207, 3.145], [2.023, 8.452, 1.226], [1.658, 9.304, 4.227], [10.193, 3.628, 5.537], [7.307, 2.879, 8.015], [10.22, 5.686, 10.826], [7.302, 7.549, 6.071], [10.865, 6.845, 4.299], [5.745, 8.195, 8.128], [1.661, 4.252, 10.498], [3.885, 10.242, 10.477], [6.367, 6.831, 0.898], [6.334, 0.333, 9.314], [4.664, 3.665, 6.04]], "Sn": [[7.376, 2.12, 1.946], [2.927, 8.287, 5.568], [4.653, 6.461, 8.27], [8.1, 10.859, 10.391], [5.744, 5.278, 1.879], [3.645, 5.086, 4.912], [6.784, 8.43, 2.057], [4.727, 2.061, 4.809], [0.348, 5.791, 6.05], [10.533, 10.116, 8.609], [1.217, 7.604, 2.888], [7.296, 0.971, 7.482], [4.774, 1.118, 10.438], [10.742, 1.882, 2.331], [9.013, 7.596, 4.785]], "W": [[2.221, 0.831, 7.577], [8.625, 3.084, 4.934], [0.394, 4.605, 0.764], [7.719, 8.338, 7.861]], "Zn": [[5.085, 10.656, 2.545], [3.724, 4.086, 10.402], [1.978, 8.146, 8.409], [3.75, 8.426, 0.385], [0.143, 10.386, 5.134], [5.858, 7.197, 4.821], [9.749, 9.981, 1.852], [8.217, 10.917, 4.239], [5.3, 3.523, 7.848], [5.808, 10.068, 5.48], [0.312, 8.471, 0.242], [1.969, 0.264, 0.067], [1.516, 2.767, 4.822], [1.705, 4.251, 8.4], [2.097, 0.062, 3.283], [7.203, 3.217, 9.986], [7.744, 5.381, 7.114], [3.047, 3.013, 1.957], [10.175, 6.495, 9.054], [4.484, 9.624, 8.672]]}}, "run_times": ["r²SCAN response to a field in our DFT code, 4 runs (98 to 102 atoms): 31 to 40 s each on one H100."]}